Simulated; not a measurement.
{"formula": "Y6Ni2Ru", "space_group": "Immm", "property": "Mössbauer parameters", "of": {"nucleus": "99Ru"}, "method": {"name": "r²SCAN", "program": "dft", "known_error": "In our tests its isomer shifts missed 11 measured ones by 0.06 mm/s on average, of a range of 1.9."}, "notes": ["The parameters are for atoms at rest. Velocities are for the γ ray of 89.4 keV. The coupling is eQVzz, for the excited level's tabulated quadrupole moment Q of +231 mb (Stone, IAEA, INDC(NDS)-0833, 2021). A site's number counts its element's sites in the structure's order.", "The isomer shift is against Ru metal, from the density at the nucleus by a straight line that is fitted to the measured shifts of 11 sites. Four of those are complex ions, which we calculated in salts of our own choice. We haven't compared this nucleus's calculated couplings with measured ones."], "structure": {"cell": {"a": 9.407, "b": 9.56, "c": 9.505}, "sites": [["Y", "8l", 0, 0.1887, 0.1728], ["Y", "8m", 0.3169, 0, 0.2679], ["Y", "8n", 0.3265, 0.2539, 0], ["Ni", "4e", 0.1597, 0, 0], ["Ni", "4i", 0, 0, 0.384], ["Ru", "2b", 0, 0.5, 0.5], ["Ru", "2d", 0.5, 0, 0.5]], "relaxed_in": "r²SCAN", "starting_structure": "a calculated one from the Alexandria database"}, "values": {"sites": {"Ru1": {"isomer_shift_mm_per_s": -0.06, "quadrupole_coupling_mm_per_s": -0.22, "Vzz_1e21_V_per_m2": -2.79, "asymmetry": 0.57, "Vzz_axis": "along c"}, "Ru2": {"isomer_shift_mm_per_s": -0.04, "quadrupole_coupling_mm_per_s": -1.41, "Vzz_1e21_V_per_m2": -18.2, "asymmetry": 0.47, "Vzz_axis": "along b"}}, "mean_isomer_shift_mm_per_s": -0.05}, "ground_state": {"method": "r²SCAN", "program": "dft", "energy_above_hull_meV_per_atom": 48, "magnetic_order": "none"}, "notes_on_the_results": {"notes": ["By Löwdin's projections, Ru1's d orbitals hold 7.54 electrons, and dxy + dx²−y² − (dxz + dyz)/2 − dz² is +0.01, with z along the axis of Vzz; Ru2's d orbitals hold 7.62 electrons, and dxy + dx²−y² − (dxz + dyz)/2 − dz² is +0.05, with z along the axis of Vzz. These counts move charge from anions to cations, so they compare only between sites with like neighbours, and to about 0.03 electron. A positive imbalance makes Vzz more positive, but uneven p orbitals, which aren't counted, often outweigh it."]}, "run_times": {"this_property": ["r²SCAN single point with electric field gradients, 2 runs (18 atoms): 21 s (6×6×6 k-mesh) and 62 s (500 k-points) on 16 vCPUs (Intel Xeon).", "r²SCAN single point (18 atoms, 6×6×6 k-mesh): 21 s on 16 vCPUs (AMD EPYC).", "Together these used 28 vCPU-minutes."]}}